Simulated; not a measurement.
{"formula": "RbNaGeF6", "space_group": "P312", "property": "spin–orbit splittings at the band edges", "method": {"name": "r²SCAN with spin–orbit coupling", "program": "dft", "known_error": "In our tests on 11 semiconductors with no atom heavier than tellurium, r²SCAN's split-off energies were typically 5% under the measured ones (in Carrier and Wei, arXiv:cond-mat/0403409), while its gaps are usually too narrow, and its spin splittings have had only one test against measurement (Sakano et al., arXiv:1205.3005)."}, "notes": ["The bands, and so the gap, were made self-consistent with spin–orbit coupling, with no atom moved.", "Coordinates of k are in the reciprocal axes of the conventional cell.", "The remaining notes are on the crystal's structure and ground state.", "The gap of a halide in r²SCAN is typically 25 to 35% too narrow, by our tests."], "values": {"r²SCAN_gap_without_the_coupling_eV": 7.09, "r²SCAN_gap_with_the_coupling_eV": 7.09, "valence_top_at": "near k = (0.46, 0.04, 0.08)", "conduction_bottom_at": "Γ", "valence_spin_splitting_meV": 3, "valence_spin_splitting_coefficient_α_eV_Å": "under 0.05", "conduction_spin_splitting_meV": 0, "conduction_spin_splitting_coefficient_α_eV_Å": "under 0.05"}, "structure": {"cell": {"a": 5.589, "c": 5.758}, "sites": [["Rb", "1a", 0, 0, 0], ["Na", "1d", "1/3", "2/3", 0.5], ["Ge", "1f", "2/3", "1/3", 0.5], ["F", "6l", 0.4077, 0.0628, 0.6798]], "relaxed_in": "r²SCAN", "starting_structure": "a calculated one from the Alexandria database"}, "ground_state": {"method": "r²SCAN", "program": "dft", "energy_above_hull_meV_per_atom": 22, "magnetic_order": "none"}, "notes_on_the_results": {"notes": ["Without the coupling, the valence edge at M has three levels within 76 meV. With it, the second pair of levels there lies 66 meV lower than the first, and the third 90 meV lower. The closest fit to one threefold level has a split-off energy of 32 meV. That doesn't count as a value, since unrelated levels can fit so small an energy by chance.", "Without the coupling, the conduction edge isn't a threefold level that lies clear of the other bands, so it gets no split-off energy.", "Spins at the valence edge: the band's two branches lie 2.6 meV apart. The edge lies 0.106 Å⁻¹ from M, where time reversal makes them meet, and under 1 meV higher than the band there. Near M they have no splitting that is linear in k, or one with a coefficient under 0.05 eV Å. The fit gives about 0.013, which is too small to be resolved here.", "Spins at the conduction edge: the band's two branches lie within 1 meV of each other. Near Γ they have no splitting that is linear in k, or one with a coefficient under 0.05 eV Å."]}, "run_times": {"this_property": ["r²SCAN+SOC single point with band energies (9 atoms, 4×4×4 k-mesh, with a search for the band edges over many further k-points): 16 s on 16 vCPUs (Intel Xeon)."]}}